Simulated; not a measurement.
{"film": "amorphous In–Ga–Zn oxide (In:Ga:Zn = 5:1:6)", "defect": "one added H", "method": "Plane-wave PAW DFT in VASP 6.6.1, with the potentials In_d, Ga_d_GW, Zn, O and H, at 450 eV, in a periodic amorphous cell of about 72 metal atoms, made self-consistent at the one k-point (¼, ¼, ¼). Each run begins with a rough one in PBEsol, which in a charged cell gives a BRMIX warning, as it starts from neutral atoms. Every run is a single point at a structure that r²SCAN relaxed in our DFT code, in a cell that a learned potential had quenched. A defect's structure is a minimum from a search about one site. It needn't be the lowest there, nor its charge the stable one. The cell has one defect for about 100 O, and a uniform background cancels any charge. Its O are matched to the perfect film's by the least movement, which also names any vacant site, and a distance from the defect is from the nearest of that site and its H. r²SCAN and LAK are meta-GGAs, and HSE06 is a screened hybrid. A quadrupole coupling, as NMR sees it, is C_Q = eQV_zz/h, where V_zz is the largest principal value in size of the electric field gradient at the nucleus, with the atoms at rest and no spin. η is that tensor's asymmetry, from 0 to 1, and near 1 the sign of C_Q means little. Q is 2.85783 for ²H, −25.58 for ¹⁷O, 772 for ¹¹⁵In, 107 for ⁷¹Ga and 122 for ⁶⁷Zn, in mb (Pyykkö, Mol. Phys. 116, 1328, 2018), the last good to 8%. The cores are frozen, so their polarisation is left out. The atoms described are any H, any hydroxyl's O, the nearest metal to any H on metal and, where electrons are trapped, the nearby metal or pair of metals whose spheres gain most s electrons in r²SCAN. Beside an H, those must also match the metals that hold the electrons in our DFT code. If that leaves no O or no metal, the most changed one is added, which is that within 4 Å whose 1s level the defect moves most, up or down. In, Ga and Zn count as bonded to O within 2.65, 2.35 and 2.5 Å, and to H within 2.45, 2.2 and 2.25, and H to O within 1.3.", "film's_making": "The film is modelled by 7 cubic, periodic and stoichiometric cells of 162 atoms, with no surface and no hydrogen of their own. A learned potential cooled each from a melt, at 10 K/ps from 1,900 to 700 K, at no pressure. 1 more of this film's cells was dropped for beginning to crystallise. r²SCAN relaxed the cells to zero pressure, though a cube keeps a shear stress of about 1 GPa, and aged them: it put a vacancy (neutral, and +2) or a proton at each O, or a hydride beside each metal atom, relaxed, undid that and relaxed again, and kept any form that was over 0.04 eV lower with no O–O or metal–metal bond. A wider search can still find lower ones. A sputtered or ALD film isn't made so, and its structure may differ.", "known_errors": "Against PySCF's r²SCAN with all electrons in 11 small molecules, the gradients at In, Ga and Zn were on average 10 to 12% too small with the usual potentials, and 2 to 4% with semicore ones, which free the next s and p shells. With either they were about 4% too small at O, and 3% too large at H. In four cells of amorphous InGaZnO₄, semicore potentials raised In's by 10%, Ga's by 9% and Zn's by 4%. No value here is corrected for that. In five defects' cells with the usual potentials, a cutoff of 600 eV or four k-points moved an element's in r²SCAN by under 1% on average. No larger cell was tried, and no second code has repeated a film.", "lab_check": "Against seven measured couplings of Zn, Ga and O in crystalline oxides and hydroxides, r²SCAN's median miss was 20%, which misses our bar of 15%, LAK's 20% and HSE06's 18%. r²SCAN's were 20 to 26% too small at three Ga, 43% at the one Zn, and up to 17% too large at three O. With semicore potentials, which we tried afterwards, its median miss was 18%. We found none at In or H, or in a film.", "series": "Quadrupole couplings: added H atoms in amorphous In–Ga–Zn oxide (In:Ga:Zn = 5:1:6)", "cell": {"name": "cell 2, site 145", "atoms_with_no_defect": "In30 Ga6 Zn36 O90", "side_Å": 12.76, "film's_density_g/cm³": 6.14}, "charge": "−1", "hydrogen_is": "H on metal", "atoms_within_4_Å_of_the_defect_or_described_below,_by_their_numbers_in_this_cell,_xyz_in_Å": "H 162: 0.00 0.00 0.00; In 3: 1.05 0.21 1.56; In 2: -0.83 -1.36 -1.21; In 23: 0.19 1.79 -1.23; O 118: -1.27 0.62 -2.07; O 102: 0.70 2.33 0.71; O 145: 2.31 -1.15 0.34; O 78: -2.54 -1.02 0.11; O 122: -0.98 0.39 2.54; Zn 44: -2.55 0.50 1.31; O 115: -0.38 -2.88 0.28; O 141: 0.90 -1.55 -2.34; O 103: 2.14 1.19 -2.04; O 119: 1.12 -1.67 2.82; In 8: 2.89 -0.98 -1.74; O 157: -2.77 2.24 0.51; In 21: 1.61 -3.09 1.16; Zn 41: -2.19 -2.76 1.03; O 79: 2.98 0.95 2.06", "about_this_form": ["This form came from a search for H on metal, which usually isn't the lowest at this charge: in r²SCAN a hydroxyl beside a metal–metal bond is often lower.", "The film doesn't go back once this defect is undone, so its changes include a lasting rearrangement."], "nuclei": [{"nucleus": "²H of atom 162", "is": "an H on metal", "neighbours_(and_how_many_O_each_metal_has)": "In at 1.89 Å (5 O), In at 2.00 Å (5 O), In at 2.18 Å (5 O); nearest O at 2.51 and 2.53 Å", "C_Q_MHz": {"r²SCAN": 0.048, "LAK": 0.05, "HSE06": 0.05}, "η": {"r²SCAN": 0.65, "LAK": 0.66, "HSE06": 0.65}}, {"nucleus": "¹⁷O of atom 119", "is": "the most changed O within 4 Å", "neighbours_(and_how_many_O_each_metal_has)": "In at 2.11 Å (5 O), In at 2.24 Å (6 O), In at 2.25 Å (5 O), In at 2.26 Å (5 O)", "from_the_defect_Å": 3.46, "in_the_perfect_film": "In at 2.15 Å (5 O), In at 2.19 Å (5 O), In at 2.22 Å (5 O), In at 2.23 Å (6 O)", "moved_from_there_Å": 0.13, "in_the_perfect_film_in_r²SCAN": {"C_Q_MHz": 1.36, "η": 0.99}, "C_Q_MHz": {"r²SCAN": -2.16, "LAK": -2.02, "HSE06": -2.3}, "η": {"r²SCAN": 0.83, "LAK": 0.85, "HSE06": 0.82}}, {"nucleus": "¹¹⁵In of atom 3", "is": "the nearest metal to an H on metal", "neighbours": "O at 2.13, 2.22, 2.25, 2.26 and 2.31 Å; H at 1.89 Å; nearest metal Zn at 3.15 Å", "from_the_defect_Å": 1.89, "in_the_perfect_film": "O at 2.14, 2.14, 2.21, 2.21, 2.23 and 2.30 Å; nearest metal In at 3.08 Å", "moved_from_there_Å": 0.41, "in_the_perfect_film_in_r²SCAN": {"C_Q_MHz": 95, "η": 0.88}, "C_Q_MHz": {"r²SCAN": -173, "LAK": -170, "HSE06": -181}, "η": {"r²SCAN": 0.11, "LAK": 0.11, "HSE06": 0.13}}], "other_atoms_within_4_Å": {"columns": "the atom (and its neighbours), its distance from the defect in Å, C_Q in MHz in the perfect film in r²SCAN, the same here in r²SCAN, LAK and HSE06, and η here in r²SCAN", "rows": ["In 2 (5 O and 1 H, was 6 O) 2.00 221 206 202 220 0.95", "In 23 (5 O and 1 H, was 5 O) 2.18 210 -267 -263 -280 0.58", "O 118 (In2Ga) 2.51 4.65 4.56 4.23 4.78 0.18", "O 102 (In4) 2.53 1.82 3.33 3.05 3.57 0.41", "O 145 (In3Zn, was In3) 2.60 -1.18 1.70 1.62 1.85 0.44", "O 78 (In2Zn2) 2.74 -1.31 1.39 1.32 1.43 0.43", "O 122 (In2GaZn) 2.75 -1.28 1.97 1.89 1.99 0.71", "Zn 44 (4 O) 2.91 -12.2 -10.3 -10.4 -10.7 0.61", "O 115 (In2Zn2) 2.92 -1.47 -1.25 -1.13 -1.42 0.61", "O 141 (In2Zn) 2.95 4.10 4.87 4.49 5.11 0.80", "O 103 (In2GaZn) 3.19 2.86 -2.49 -2.38 -2.60 0.37", "In 8 (6 O, was 5 O) 3.51 -217 112 112 121 0.92", "O 157 (InZn2) 3.60 -3.19 -3.05 -2.89 -3.23 0.91", "In 21 (6 O, was 5 O) 3.67 -147 -129 -127 -138 0.75", "Zn 41 (4 O) 3.67 17.2 14.8 15.1 15.3 0.89", "O 79 (In2Zn) 3.75 4.72 2.72 2.47 2.95 0.48"]}, "run_times": ["r²SCAN ground state, with core levels and field gradients, in VASP, 2 runs (162 to 163 atoms): 599 to 722 s each on 16 vCPUs (AMD EPYC).", "LAK ground state, with core levels and field gradients, in VASP (163 atoms): 552 s on 16 vCPUs (AMD EPYC).", "HSE06 ground state, with core levels and field gradients, in VASP (163 atoms): 3,938 s on 16 vCPUs (AMD EPYC)."]}